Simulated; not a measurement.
{"formula": "Sn2SbCl7", "space_group": "C2/c", "property": "Mössbauer parameters", "of": {"nucleus": "121Sb"}, "method": {"name": "r²SCAN+rVV10", "program": "dft", "known_error": "In our tests its isomer shifts missed 16 measured ones by 0.5 mm/s on average, and its quadrupole couplings missed 83 measured ones of various elements, three of them Sb's, by 10% in the median."}, "notes": ["The parameters are for atoms at rest. Velocities are for the γ ray of 37.13 keV. The coupling is eQVzz, for the ground level's tabulated quadrupole moment Q of −543 mb (Stone, IAEA, INDC(NDS)-0833, 2021).", "The isomer shift is against InSb, from the density at the nucleus by a straight line that is fitted to the measured shifts of 16 sites. In our tests that line put InSb itself at +0.47 mm/s, and not at zero. How well it ranks similar crystals hasn't been tested.", "Spin–orbit coupling is left out, which can move the gradients at and beside Sn and Sb. In our tests it moved some heavy elements' by next to nothing, and Bi's in Bi₂Se₃ by over half.", "The remaining notes are on the crystal's structure and ground state.", "The gap of a halide in r²SCAN+rVV10 is typically 25 to 35% too narrow, by our tests."], "caution": "The crystal's structure or ground state is in some doubt; see the notes after the results.", "structure": {"cell": {"a": 16.006, "b": 9.187, "c": 11.007, "beta": 134.24}, "sites": [["Sn", "8f", 0.1231, 0.2066, 0.2017], ["Sb", "4e", 0, 0.7454, 0.25], ["Cl", "4e", 0, 0.3406, 0.25], ["Cl", "8f", 0.0794, 0.1866, 0.6109], ["Cl", "8f", 0.1509, 0.0834, 0.9616], ["Cl", "8f", 0.1416, 0.4343, 0.1046]], "relaxed_in": "r²SCAN+rVV10", "starting_structure": "a calculated one from the Alexandria database"}, "values": {"sites": {"Sb": {"isomer_shift_mm_per_s": -7.37, "quadrupole_coupling_mm_per_s": 8.31, "Vzz_1e21_V_per_m2": -18.9, "asymmetry": 0.5, "Vzz_axis": "along b"}}}, "ground_state": {"method": "r²SCAN+rVV10", "program": "dft", "energy_above_hull_meV_per_atom": 64, "magnetic_order": "none"}, "notes_on_the_results": {"notes": ["By Löwdin's projections, Sb's valence shell holds 1.89 s and 1.98 p electrons, of which the p orbital along the axis of Vzz holds 0.77 electrons, and the two across it 0.61 each on average. These counts move charge from anions to cations, so they compare only between sites with like neighbours, and to about 0.03 electron. In our tests an imbalance of under 0.2 electron followed the gradient poorly. In a few test crystals an s electron was worth about −19 mm/s of shift, and a p electron +1.", "The remaining notes are on the crystal's structure and ground state.", "The crystal's relaxation moved far from the starting structure."]}, "run_times": {"this_property": ["r²SCAN+rVV10 single point with electric field gradients (20 atoms, 4×4×4 k-mesh): 21 s on 16 vCPUs (Intel Xeon).", "r²SCAN+rVV10 single point (20 atoms, 4×4×4 k-mesh): 44 s on 16 vCPUs (Intel Xeon).", "Together these used 17 vCPU-minutes."]}}